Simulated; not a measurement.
{"material": "amorphous Sc₀.₆Sn₀.₄O₁.₇ on GaN", "family": "amorphous insulators on GaN and silicon carbide", "design": {"channel": "GaN", "host": "Sc", "guest": "Sn", "share": 0.4, "nitrogen": 0}, "what": "one cell of amorphous Sc₀.₆Sn₀.₄O₁.₇", "formula": "Sc24Sn16O68", "method": "Quenched from the melt with the learned potential PET-MAD, which also gave the vibrations, and relaxed with its cell in r²SCAN (our DFT code). The gap with vibrations is from one snapshot, so its difference from the gap at rest is noisy. A gap is at Γ. It passes over one filled level for every 20 anions, and up to as many empty ones that are spread over fewer than ten atoms. The optical permittivity is from r²SCAN in VASP.", "check_against_measurements": {"summary": "Barriers for holes were compared with 18 photoemission values from three groups, mostly of simple oxides on GaN. A change of insulator within one group's values was 0.63 eV off, against 1.03 eV for predicting no change, but among the metal oxides alone it was hardly better than predicting no change. Barriers for electrons failed the same check (1.6 eV off, no better than no change), and oxynitrides, the interface's own dipole and the other properties are unchecked.", "properties": {"barrier for holes": {"bar": "missed, with an error in a change of 0.63 eV, where 0.5 was allowed and predicting no change gives 1.03", "least_change_taken_as_resolved": "0.65 eV"}}, "failed": {"barrier for electrons": "an error in a change of 1.63 eV, against a bar of 0.50 and 1.60 for predicting no change"}}, "known_limit": "Against 12 measured cases on GaN and SiC, ten of this method's conduction edges were within about 0.8 eV, as often high as low. MgO's was about 3 eV too low, and that of an oxide of Al and Ti 1.5 eV too high. So a change in the barrier for electrons between insulators was no better than predicting none.", "caveats": ["By our own rule, a cell is partly crystallised if its cations' strongest Bragg peak is over half a perfect crystal's. Glassy ones have 0.15 to 0.4 of it, and some lie between.", "The hybrid's gaps of these glasses can miss those of real films by about 2 eV either way. Silica's is 9.9 eV against a measured 8.9 (Afanas'ev and Stesmans, 2000), and MgO's barriers on GaN are 2.3 eV for holes and 0.1 for electrons, against a measured 1.2 and 2.8 (Supardan and colleagues, 2019)."], "quench_ps": 14.1, "partly_crystallised": false, "density_g_cm3": 4.779, "optical_permittivity_zz": 3.967, "gap_ev": {"r2scan": 3.136, "hse06": 4.173, "dielectric_dependent_pbe0": 4.936, "dielectric_dependent_pbe0_with_vibrations": 4.674}, "cations": {"Sc": {"anions_around": 6.042, "median_bond_angstrom": 2.125}, "Sn": {"anions_around": 5.625, "median_bond_angstrom": 2.055}}, "largest_force_left_ev_angstrom": 0.042, "structure_from_learned_potential": {"lattice_angstrom": [[11.264, 0.0, 0.0], [0.0, 11.264, 0.0], [0.0, 0.0, 11.264]], "sites_fractional": [["O", 0.3126, 0.3853, 0.7896], ["O", 0.7937, 0.3164, 0.989], ["O", 0.8464, 0.4814, 0.4981], ["O", 0.4149, 0.1802, 0.7093], ["O", 0.3875, 0.9613, 0.8508], ["O", 0.392, 0.6221, 0.8172], ["Sn", 0.3426, 0.1615, 0.5416], ["Sn", 0.2047, 0.2579, 0.0091], ["Sc", 0.5252, 0.3649, 0.0851], ["O", 0.5066, 0.4383, 0.6263], ["Sc", 0.1863, 0.5783, 0.4339], ["O", 0.4803, 0.217, 0.442], ["O", 0.8074, 0.694, 0.5815], ["Sn", 0.5148, 0.7097, 0.4106], ["Sn", 0.6399, 0.2255, 0.3459], ["O", 0.8425, 0.1395, 0.8009], ["Sc", 0.7236, 0.4986, 0.9092], ["Sn", 0.3147, 0.5967, 0.1826], ["O", 0.9028, 0.8289, 0.2163], ["O", 0.1513, 0.7612, 0.4797], ["Sc", 0.2227, 0.0081, 0.7809], ["Sc", 0.0543, 0.7991, 0.3031], ["Sc", 0.6914, 0.8292, 0.6263], ["O", 0.3861, 0.2744, 0.9955], ["O", 0.0486, 0.2123, 0.3807], ["O", 0.5354, 0.3499, 0.2687], ["Sc", 0.1758, 0.6775, 0.7448], ["O", 0.2221, 0.553, 0.619], ["O", 0.7608, 0.4853, 0.7297], ["O", 0.3957, 0.0251, 0.1547], ["Sc", 0.6741, 0.4465, 0.5671], ["O", 0.9581, 0.8247, 0.9532], ["O", 0.0555, 0.0586, 0.831], ["O", 0.1266, 0.9424, 0.6215], ["Sn", 0.7953, 0.6348, 0.3997], ["O", 0.9995, 0.3934, 0.1616], ["Sc", 0.7544, 0.909, 0.2679], ["O", 0.9613, 0.6926, 0.4158], ["O", 0.0402, 0.6588, 0.0955], ["Sc", 0.3165, 0.5065, 0.9243], ["O", 0.7959, 0.3192, 0.2977], ["O", 0.713, 0.2767, 0.5133], ["O", 0.5772, 0.0363, 0.9132], ["Sn", 0.7128, 0.1676, 0.9354], ["Sc", 0.7508, 0.1433, 0.6355], ["Sc", 0.9214, 0.3198, 0.4473], ["Sc", 0.129, 0.3461, 0.2753], ["O", 0.631, 0.5524, 0.4271], ["O", 0.1931, 0.1994, 0.1765], ["O", 0.5003, 0.7848, 0.0045], ["Sn", 0.9093, 0.5464, 0.654], ["O", 0.2505, 0.0991, 0.9443], ["Sc", 0.5168, 0.0189, 0.733], ["Sn", 0.4299, 0.0935, 0.0011], ["O", 0.2388, 0.0511, 0.4243], ["O", 0.7138, 0.6817, 0.9536], ["O", 0.318, 0.7703, 0.6715], ["O", 0.1899, 0.8334, 0.8614], ["O", 0.5897, 0.1954, 0.0654], ["O", 0.0079, 0.3951, 0.6744], ["O", 0.2136, 0.4354, 0.0684], ["O", 0.9253, 0.1725, 0.5799], ["Sc", 0.9817, 0.8121, 0.5608], ["Sc", 0.246, 0.0374, 0.231], ["O", 0.9885, 0.9404, 0.4242], ["O", 0.4342, 0.527, 0.0688], ["O", 0.6129, 0.8529, 0.781], ["O", 0.8763, 0.5282, 0.9996], ["O", 0.2914, 0.3305, 0.5111], ["Sn", 0.8232, 0.4181, 0.1489], ["O", 0.0106, 0.6817, 0.6918], ["Sc", 0.3761, 0.7861, 0.8842], ["Sn", 0.067, 0.0811, 0.5045], ["O", 0.6459, 0.008, 0.6046], ["O", 0.0684, 0.4413, 0.4173], ["Sn", 0.125, 0.7968, 0.0251], ["O", 0.1454, 0.9036, 0.1677], ["O", 0.4764, 0.6645, 0.2434], ["O", 0.6875, 0.7879, 0.3882], ["O", 0.7857, 0.9915, 0.9673], ["Sn", 0.6521, 0.8612, 0.9544], ["O", 0.5584, 0.4186, 0.8961], ["O", 0.7012, 0.0696, 0.31], ["Sc", 0.051, 0.4942, 0.0066], ["O", 0.2802, 0.7012, 0.034], ["Sn", 0.9139, 0.9591, 0.8437], ["O", 0.8645, 0.9044, 0.684], ["O", 0.3853, 0.5836, 0.4588], ["O", 0.0733, 0.3106, 0.9044], ["O", 0.403, 0.8478, 0.4044], ["O", 0.8114, 0.5898, 0.2269], ["Sc", 0.4218, 0.4056, 0.4064], ["Sc", 0.1931, 0.3833, 0.6546], ["Sn", 0.281, 0.8714, 0.5275], ["Sc", 0.8624, 0.7069, 0.0841], ["O", 0.15, 0.5629, 0.8731], ["Sc", 0.414, 0.6118, 0.6404], ["O", 0.5479, 0.72, 0.5877], ["O", 0.1922, 0.6717, 0.2796], ["O", 0.1633, 0.1806, 0.644], ["O", 0.6611, 0.4835, 0.0909], ["O", 0.6895, 0.8175, 0.1298], ["Sn", 0.484, 0.3288, 0.7676], ["Sc", 0.0041, 0.221, 0.7623], ["O", 0.6328, 0.2129, 0.7683], ["Sc", 0.5827, 0.6531, 0.1007], ["O", 0.3649, 0.9997, 0.6191], ["O", 0.2863, 0.452, 0.2966]]}, "structure_after_r2scan": {"lattice_angstrom": [[11.649, 0.169, 0.075], [0.169, 11.018, -0.079], [0.075, -0.079, 11.011]], "sites_fractional": [["O", 0.3139, 0.3735, 0.828], ["O", 0.8046, 0.3182, 0.975], ["O", 0.8481, 0.4755, 0.4935], ["O", 0.4162, 0.1855, 0.6975], ["O", 0.3902, 0.9633, 0.8475], ["O", 0.4113, 0.612, 0.8288], ["Sn", 0.3571, 0.1496, 0.5242], ["Sn", 0.2267, 0.2749, 0.9872], ["Sc", 0.53, 0.3638, 0.0926], ["O", 0.5109, 0.4322, 0.6329], ["Sc", 0.1928, 0.5651, 0.4453], ["O", 0.4788, 0.207, 0.4161], ["O", 0.8069, 0.6898, 0.5837], ["Sn", 0.5223, 0.7049, 0.4191], ["Sn", 0.6476, 0.2308, 0.3254], ["O", 0.8356, 0.143, 0.7937], ["Sc", 0.7268, 0.4942, 0.9067], ["Sn", 0.3236, 0.6153, 0.2005], ["O", 0.887, 0.8369, 0.2088], ["O", 0.1551, 0.7337, 0.5261], ["Sc", 0.2125, 0.0146, 0.7742], ["Sc", 0.0395, 0.7953, 0.278], ["Sc", 0.6902, 0.8296, 0.6195], ["O", 0.4063, 0.2492, 0.0134], ["O", 0.063, 0.2055, 0.363], ["O", 0.5404, 0.3697, 0.2797], ["Sc", 0.1679, 0.6847, 0.7238], ["O", 0.2344, 0.5346, 0.6349], ["O", 0.7641, 0.4755, 0.7265], ["O", 0.3597, 0.0052, 0.1616], ["Sc", 0.6753, 0.4437, 0.5654], ["O", 0.9535, 0.8191, 0.9381], ["O", 0.0442, 0.0582, 0.8319], ["O", 0.1263, 0.9418, 0.6199], ["Sn", 0.7985, 0.6334, 0.3984], ["O", 0.9959, 0.3952, 0.1526], ["Sc", 0.7419, 0.9088, 0.2705], ["O", 0.9566, 0.7007, 0.4097], ["O", 0.0333, 0.6661, 0.1066], ["Sc", 0.3079, 0.5307, 0.9397], ["O", 0.8032, 0.3199, 0.2938], ["O", 0.7, 0.2721, 0.5115], ["O", 0.5684, 0.0436, 0.9558], ["Sn", 0.7089, 0.1699, 0.9454], ["Sc", 0.7532, 0.1315, 0.6217], ["Sc", 0.9343, 0.3192, 0.4309], ["Sc", 0.1348, 0.3559, 0.255], ["O", 0.6404, 0.5553, 0.4249], ["O", 0.1942, 0.2084, 0.1552], ["O", 0.4952, 0.7894, 0.9969], ["Sn", 0.9062, 0.5447, 0.6531], ["O", 0.2443, 0.1065, 0.9304], ["Sc", 0.5205, 0.0273, 0.7329], ["Sn", 0.4029, 0.0644, 0.0054], ["O", 0.2403, 0.0456, 0.4222], ["O", 0.7088, 0.6836, 0.9493], ["O", 0.3244, 0.7657, 0.6803], ["O", 0.1917, 0.8405, 0.8554], ["O", 0.6411, 0.2175, 0.1155], ["O", 0.012, 0.3989, 0.6717], ["O", 0.2079, 0.441, 0.0711], ["O", 0.9266, 0.1756, 0.5663], ["Sc", 0.9832, 0.8126, 0.5547], ["Sc", 0.209, 0.0443, 0.2269], ["O", 0.019, 0.9348, 0.4125], ["O", 0.4298, 0.5261, 0.0778], ["O", 0.624, 0.8741, 0.7817], ["O", 0.8786, 0.5334, 0.9884], ["O", 0.2917, 0.3203, 0.5202], ["Sn", 0.824, 0.4166, 0.1418], ["O", 0.0007, 0.6824, 0.6949], ["Sc", 0.3705, 0.7856, 0.8772], ["Sn", 0.0748, 0.0848, 0.5022], ["O", 0.6365, 0.008, 0.5935], ["O", 0.071, 0.4423, 0.4084], ["Sn", 0.1169, 0.787, 0.0081], ["O", 0.1244, 0.906, 0.1496], ["O", 0.4814, 0.6745, 0.2461], ["O", 0.687, 0.7911, 0.4], ["O", 0.78, 0.9917, 0.9639], ["Sn", 0.6442, 0.8677, 0.9584], ["O", 0.5724, 0.4001, 0.9043], ["O", 0.7175, 0.0711, 0.3334], ["Sc", 0.0471, 0.4959, 0.0013], ["O", 0.2791, 0.7054, 0.0403], ["Sn", 0.9057, 0.962, 0.8358], ["O", 0.8597, 0.9186, 0.6656], ["O", 0.393, 0.5797, 0.4629], ["O", 0.0903, 0.3258, 0.8841], ["O", 0.4052, 0.8405, 0.4149], ["O", 0.8169, 0.5912, 0.222], ["Sc", 0.4176, 0.3972, 0.4104], ["Sc", 0.1935, 0.3666, 0.6813], ["Sn", 0.2774, 0.8634, 0.5287], ["Sc", 0.8551, 0.7117, 0.075], ["O", 0.1479, 0.5952, 0.8834], ["Sc", 0.4199, 0.6058, 0.6483], ["O", 0.5527, 0.7136, 0.6002], ["O", 0.1973, 0.6861, 0.2991], ["O", 0.149, 0.1805, 0.6555], ["O", 0.6633, 0.4862, 0.0908], ["O", 0.6756, 0.8177, 0.1328], ["Sn", 0.4846, 0.3242, 0.7769], ["Sc", 0.9925, 0.225, 0.7627], ["O", 0.6221, 0.1887, 0.7777], ["Sc", 0.5766, 0.6545, 0.0933], ["O", 0.3581, 0.9969, 0.6214], ["O", 0.287, 0.4565, 0.2992]]}, "run_times": ["r²SCAN and HSE06 on the channel's crystal in our DFT code (4 atoms): 11 s on 16 vCPUs (Intel Xeon).", "melt, quench and vibrations of the glass with PET-MAD, 6 runs (108 atoms): 2,103 to 2,204 s each on 4 vCPUs (AMD EPYC).", "r²SCAN relaxation of the glass in our DFT code, 6 runs (108 atoms): 97 to 537 s each on 16 vCPUs (AMD EPYC).", "levels of the glass in our DFT code, once with HSE06 and twice with dielectric-dependent PBE0, 6 runs (108 atoms): 332 to 601 s each on 16 vCPUs (AMD EPYC, Intel Xeon).", "melt and quench of the insulator on the channel with PET-MAD, 10 runs (285 atoms): 939 to 1,798 s each on 16 vCPUs (AMD EPYC, Intel Xeon).", "r²SCAN relaxation of the stack in our DFT code, 10 runs (375 atoms): 354 to 692 s each on 16 vCPUs (AMD EPYC, Intel Xeon)."]}